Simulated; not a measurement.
{"material": "amorphous Si₇₃Al₂₇ oxide", "family": "silicate glasses and oxynitrides", "design": {"base": "Si", "second": "Al", "second_percent": 27, "third": null, "third_percent": 0, "fourth": null, "fourth_percent": 0, "nitrogen": 0}, "nominal_atomic_percent": {"Al": 9.42, "O": 65.1, "Si": 25.48}, "method": "One cell of this glass, which learned potentials quenched from the melt and DFT then relaxed. One cell's values scatter about the glass's. Springs kept the hot anions from pairing. So fast a quench leaves more disorder than a real glass has, and the composition may really crystallise or unmix. VASP then calculated the cells in r²SCAN+rVV10 at one k-point, without spin. A cell counts as relaxed if no force is over 0.15 eV/Å. A learned potential proposes how the ions follow a strain or a field, and directions in which it slides are pinned. That can leave one cell's modulus a fifth too high. The moduli are Voigt's averages, an upper bound. Neighbours are counted within 1.32 times the cation's usual distance to its three nearest anions, and their means are over the cations. The mean bond length averages each kind of bond's median. The formation energy is from the elements' crystals and molecules, whose runs had their own cutoff and k-meshes, with no correction. The electrons' responses are plain r²SCAN's. The spectrum is of independent electrons on a finer mesh, with the empty bands raised by HSE06's shift. Tauc's line is fitted where α is 30,000 to 200,000 per cm, and no gap is given where it ends well below the cells' lowest transitions. The index is at 633 nm, from ε∞ in a finite field, with that spectrum's dispersion.", "check_against_measurements": {"summary": "Against measurements on dense films and bulk glasses of oxides and oxynitrides, this method's mean error, and its root-mean-square error in a change, were: density 1% low and 5% (45 cases); Young's modulus 18% low and 21% (29 cases); index 1% high and 3% (34 cases); dielectric constant κ 3% low and 37% (76 cases); Tauc gap 13% low and 23% (31 cases, and 1 with no value). Over amorphous materials of all sorts, they were 1% high and 2% for 50 bond lengths, and 1% high and 13% for 53 coordination numbers. No formation energy or thermal conductivity was compared.", "properties": {"density": {"bar": "met", "least_change_taken_as_resolved": "12%"}, "Young's modulus": {"bar": "missed, with an error in a change of 21% (23% among films), against a bar of 11% and 64% for predicting no change", "least_change_taken_as_resolved": "26%"}, "refractive index": {"bar": "missed, with an error in a change of 4.1% among films, against a bar of 3.5% and 19% for predicting no change", "least_change_taken_as_resolved": "7%"}, "dielectric constant κ": {"bar": "missed, with an error in a change of 37% (45% among films), against a bar of 15% and 90% for predicting no change", "least_change_taken_as_resolved": "57%"}, "Tauc gap": {"bar": "missed, with an error in a change of 23%, against a bar of 9% and 39% for predicting no change", "least_change_taken_as_resolved": "26%"}, "mean bond length": {"bar": "missed, with an error in a change of 2.7% among films, against a bar of 2% and 22% for predicting no change", "least_change_taken_as_resolved": "4%"}, "mean coordination number": {"bar": "missed, with an error in a change of 13% (15% among films), against a bar of 10% and 69% for predicting no change", "least_change_taken_as_resolved": "17%"}}}, "atoms_in_the_cell": {"Al": 10, "O": 67, "Si": 26}, "density_g_per_cm3": 2.467, "youngs_modulus_gpa": 73.226, "mean_coordination": 3.972, "mean_bond_length_angstrom": 1.65, "formation_energy_ev_per_atom": -3.005, "bulk_modulus_gpa": 49.846, "shear_modulus_gpa": 29.17, "failures": [], "structure_from_the_learned_potential": {"cubic_cell_side_angstrom": 11.195, "positions_angstrom": {"Al": [[8.841, 1.274, 6.186], [6.338, 8.686, 9.421], [8.445, 9.401, 6.834], [8.052, 0.097, 10.87], [8.739, 7.574, 4.878], [7.878, 3.253, 4.134], [10.988, 8.71, 1.746], [4.568, 10.175, 4.597], [5.893, 1.891, 5.108], [11.009, 1.856, 10.541]], "O": [[7.21, 5.052, 10.578], [4.447, 5.554, 4.486], [6.689, 1.993, 3.419], [9.718, 0.555, 10.126], [0.308, 4.189, 2.553], [2.226, 8.707, 7.821], [5.666, 3.047, 9.778], [5.839, 9.143, 4.073], [9.89, 6.353, 5.133], [0.973, 5.663, 9.528], [5.108, 8.22, 10.536], [2.398, 9.956, 10.088], [7.563, 2.337, 5.684], [7.726, 7.359, 3.564], [11.157, 3.265, 9.572], [6.929, 3.136, 1.011], [5.67, 1.247, 7.848], [0.661, 7.315, 1.481], [2.352, 6.624, 3.399], [7.746, 7.823, 6.375], [2.418, 5.495, 0.99], [10.892, 2.487, 1.058], [7.511, 9.277, 1.975], [8.165, 7.131, 0.6], [0.393, 8.184, 9.653], [3.133, 7.977, 1.198], [9.796, 9.261, 0.68], [0.421, 10.558, 8.517], [5.033, 3.296, 5.556], [2.853, 0.231, 1.017], [1.982, 4.652, 5.168], [7.622, 9.497, 10.571], [4.006, 0.09, 3.406], [1.841, 3.891, 7.738], [9.875, 1.57, 4.816], [10.806, 4.307, 6.445], [9.812, 1.064, 7.587], [3.992, 0.909, 9.884], [7.719, 11.009, 6.486], [9.505, 4.832, 0.724], [8.512, 5.481, 7.23], [6.695, 0.678, 10.045], [10.993, 9.386, 3.271], [0.478, 11.005, 5.203], [0.897, 8.503, 5.553], [9.557, 9.202, 5.387], [7.937, 0.766, 1.277], [6.945, 7.222, 8.695], [9.599, 6.328, 9.84], [4.901, 9.898, 1.299], [5.977, 5.715, 6.633], [6.986, 4.686, 4.439], [2.578, 3.76, 10.216], [10.78, 6.741, 7.58], [3.378, 9.498, 5.598], [1.094, 2.277, 5.789], [2.499, 2.988, 1.516], [0.919, 1.634, 3.273], [5.407, 0.222, 5.653], [5.247, 1.247, 1.393], [1.328, 1.118, 10.409], [9.174, 9.753, 8.341], [4.7, 4.388, 0.523], [9.021, 3.397, 2.892], [5.587, 7.509, 1.932], [2.864, 6.931, 6.015], [6.097, 9.751, 7.98]], "Si": [[10.068, 3.85, 1.83], [11.119, 9.542, 4.847], [2.16, 6.838, 1.807], [1.161, 3.811, 6.279], [0.275, 1.351, 4.761], [6.741, 1.719, 1.777], [4.231, 0.062, 1.831], [7.225, 6.487, 7.312], [5.629, 4.792, 5.3], [8.594, 5.804, 10.985], [6.157, 11.095, 7.114], [2.659, 0.288, 10.603], [8.278, 8.727, 0.682], [10.089, 11.054, 8.596], [3.101, 4.155, 0.49], [1.364, 9.328, 9.017], [6.596, 8.306, 2.942], [11.027, 6.735, 9.184], [2.377, 8.449, 6.235], [4.67, 8.354, 0.872], [6.12, 3.934, 11.057], [10.006, 5.702, 6.59], [5.457, 1.477, 9.46], [1.048, 2.776, 2.161], [2.905, 5.927, 4.754], [1.304, 4.1, 9.254]]}}, "structure_relaxed_by_dft": {"cubic_cell_side_angstrom": 11.173, "positions_angstrom": {"Al": [[8.815, 1.268, 6.173], [6.32, 8.668, 9.404], [8.439, 9.373, 6.817], [8.047, 0.096, 10.848], [8.728, 7.553, 4.851], [7.867, 3.238, 4.133], [10.965, 8.706, 1.724], [4.553, 10.152, 4.592], [5.863, 1.881, 5.082], [10.978, 1.862, 10.518]], "O": [[7.206, 5.051, 10.547], [4.439, 5.547, 4.46], [6.673, 1.992, 3.409], [9.701, 0.556, 10.103], [0.322, 4.186, 2.568], [2.222, 8.678, 7.811], [5.666, 3.051, 9.751], [5.809, 9.104, 4.069], [9.882, 6.338, 5.112], [0.983, 5.661, 9.514], [5.08, 8.205, 10.507], [2.398, 9.942, 10.077], [7.532, 2.323, 5.677], [7.697, 7.317, 3.556], [11.127, 3.268, 9.546], [6.932, 3.134, 1.001], [5.658, 1.245, 7.825], [0.628, 7.287, 1.475], [2.331, 6.623, 3.399], [7.739, 7.801, 6.354], [2.414, 5.488, 0.994], [10.88, 2.493, 1.059], [7.489, 9.257, 1.985], [8.16, 7.12, 0.617], [0.389, 8.181, 9.648], [3.1, 7.981, 1.206], [9.768, 9.274, 0.676], [0.43, 10.539, 8.485], [5.01, 3.289, 5.543], [2.838, 0.246, 1.024], [1.981, 4.621, 5.141], [7.591, 9.48, 10.552], [4.006, 0.102, 3.404], [1.851, 3.886, 7.725], [9.85, 1.57, 4.808], [10.79, 4.294, 6.44], [9.79, 1.057, 7.566], [3.989, 0.913, 9.868], [7.705, 10.976, 6.476], [9.501, 4.827, 0.722], [8.5, 5.469, 7.217], [6.699, 0.687, 10.017], [10.989, 9.372, 3.25], [0.478, 10.977, 5.201], [0.884, 8.474, 5.549], [9.536, 9.179, 5.365], [7.936, 0.759, 1.28], [6.938, 7.209, 8.683], [9.583, 6.327, 9.817], [4.886, 9.885, 1.294], [5.959, 5.706, 6.619], [6.975, 4.672, 4.429], [2.57, 3.743, 10.208], [10.77, 6.735, 7.562], [3.362, 9.461, 5.578], [1.098, 2.258, 5.788], [2.516, 2.985, 1.533], [0.923, 1.624, 3.27], [5.399, 0.213, 5.636], [5.241, 1.253, 1.377], [1.315, 1.121, 10.389], [9.161, 9.721, 8.329], [4.701, 4.388, 0.525], [9.012, 3.394, 2.898], [5.561, 7.488, 1.917], [2.848, 6.894, 6.015], [6.065, 9.724, 7.964]], "Si": [[10.059, 3.852, 1.837], [11.098, 9.518, 4.83], [2.134, 6.83, 1.806], [1.166, 3.794, 6.268], [0.275, 1.343, 4.755], [6.737, 1.718, 1.768], [4.223, 0.074, 1.827], [7.21, 6.475, 7.296], [5.614, 4.783, 5.284], [8.586, 5.799, 10.966], [6.141, 11.067, 7.099], [2.651, 0.299, 10.586], [8.254, 8.715, 0.685], [10.075, 11.027, 8.578], [3.103, 4.15, 0.497], [1.368, 9.313, 9.004], [6.57, 8.272, 2.935], [11.012, 6.73, 9.168], [2.364, 8.413, 6.227], [4.64, 8.342, 0.865], [6.118, 3.937, 11.031], [9.995, 5.692, 6.573], [5.452, 1.48, 9.438], [1.059, 2.771, 2.165], [2.894, 5.906, 4.739], [1.308, 4.096, 9.24]]}}, "run_times": ["melt and quench on the learned potential PET-MAD-S 1.6 (with VASP's single points, to correct its pressure) (103 atoms): 8,175 s on 4 vCPUs (AMD EPYC).", "r²SCAN+rVV10 relaxation in VASP, 6 runs (98 to 103 atoms): 189 to 443 s each on 16 vCPUs (AMD EPYC, Intel Xeon).", "r²SCAN response to a field in VASP, 4 runs (98 to 103 atoms): 607 to 1,367 s each on 16 vCPUs (AMD EPYC, Intel Xeon).", "r²SCAN+rVV10 force constants in VASP, 4 runs (98 to 103 atoms): 367 to 532 s each on 16 vCPUs (AMD EPYC, Intel Xeon).", "r²SCAN+rVV10 elastic constants in VASP, 6 runs (98 to 103 atoms): 627 to 1,026 s each on 16 vCPUs (AMD EPYC, Intel Xeon).", "HSE06 levels in VASP, 4 runs (98 to 103 atoms): 103 to 139 s each on 16 vCPUs (AMD EPYC, Intel Xeon).", "r²SCAN optical spectrum in VASP, 4 runs (98 to 103 atoms): 355 to 432 s each on 16 vCPUs (Intel Xeon).", "melt and quench on the learned potential PET-MAD-S 1.6, 5 runs (98 to 103 atoms): 3,078 to 7,150 s each on 4 vCPUs (AMD EPYC, Intel Xeon).", "r²SCAN response to a field in VASP (again, by damped steps, as the Born charges had missed their sum rule), 3 runs (98 to 103 atoms): 985 to 2,773 s each on 16 vCPUs (AMD EPYC, Intel Xeon)."]}